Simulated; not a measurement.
{"formula": "Y4Mg3Ru2", "space_group": "P2/m", "property": "Bader charges", "method": {"name": "r²SCAN, with Bader's analysis of the density", "program": "our DFT code", "known_error": "In our tests on over 100 crystals, our DFT code's and VASP's mean charges of an element differed by 0.01 e in the median, and by about 0.3 e at most, in perchlorates, where our DFT code's match a calculation with all the electrons."}, "notes": ["Sites are numbered by element in the order of the structure's list, and are given only where an element's atoms differ by 0.05 e or more.", "A Bader charge is not an oxidation state: in a salt it's usually smaller, and in an alloy it also counts how the atoms share the space.", "Our own script averages the atoms' charges, and gives any maximum of the density on a bond between two like atoms of a non-metal or metalloid to those atoms.", "Electrons between the atoms, as in an electride, count as an atom's unless the density has a maximum there."], "structure": {"cell": {"a": 7.357, "b": 3.991, "c": 8.156, "beta": 109.68}, "sites": [["Y", "2m", 0.091, 0, 0.7331], ["Y", "2m", 0.402, 0, 0.1866], ["Mg", "1b", 0, 0.5, 0], ["Mg", "2n", 0.2875, 0.5, 0.5085], ["Ru", "2n", 0.3487, 0.5, 0.8749]], "relaxed_in": "r²SCAN", "starting_structure": "a calculated one, made by putting other elements into a structure from the Materials Project or the Crystallography Open Database and relaxing it with the learned potential PET-OMat"}, "values": {"mean_charges_e": {"Y": 1.28, "Mg": 0.13, "Ru": -2.75}, "charges_of_unlike_sites_e": {"Y1": 1.09, "Y2": 1.46, "Mg1": 0.27, "Mg2": 0.06}, "mean_basin_volumes_Å3": {"Y": 20.5, "Mg": 23.4, "Ru": 36.7}}, "ground_state": {"method": "r²SCAN", "program": "our DFT code", "energy_above_hull_meV_per_atom": 58, "magnetic_order": "none"}, "run_times": {"this_property": ["Our DFT code, r²SCAN single point with Bader charges (9 atoms, 420 k-points): 12 s on 16 vCPUs (AMD EPYC)."]}}